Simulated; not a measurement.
{"formula": "RhSiTe", "space_group": "P2_1/c", "property": "refractive index and optical absorption", "method": {"name": "r²SCAN by independent particles, moved to HSE06's gap, without excitons, local fields, phonons or spin–orbit coupling", "program": "dft", "known_error": "In our tests on 54 crystals with direct gaps over 1.2 eV, it missed the refractive index measured below the gap by 3% on average, while Abbe numbers were about a quarter too high, and absorption near the edge was often only half the measured."}, "notes": ["The onsets share the error of HSE06's gap. In our tests on 13 compounds of Ru, Rh or Os without moments, to which it gave under 2.3 eV, HSE06's gap was always wider than the measured one, by 0.35 eV on average.", "Coordinates of k are in the reciprocal axes of the conventional cell."], "caution": "Some of these results are doubtful; see the notes after them.", "structure": {"cell": {"a": 6.38, "b": 6.286, "c": 6.354, "beta": 114.82}, "sites": [["Rh", "4e", 0.2111, 0.0149, 0.2091], ["Si", "4e", 0.142, 0.1475, 0.8341], ["Te", "4e", 0.3395, 0.6193, 0.147]], "relaxed_in": "r²SCAN", "starting_structure": "a calculated one from the Alexandria database"}, "values": {"refractive_index_at_long_wavelengths": 4.33, "electronic_permittivity": 18.7, "refractive_index_at_589_nm": 4.74, "refractive_index_at_589_nm_by_polarisation": {"along b": 4.59, "at 21° from a": 4.54, "at 46° from c": 5.17}, "birefringence_at_long_wavelengths": 0.545, "birefringence_at_589_nm": 0.623, "abbe_number": null, "onset_of_direct_absorption_at_1_per_μm_eV": 1.21, "onset_above_band_gap_eV": 0.23, "onset_of_direct_absorption_at_10_per_μm_eV": 1.45, "direct_absorption_at_589_nm_per_μm": 31, "efficiency_of_an_ideal_solar_cell_0.5_μm_thick_by_direct_absorption_percent": 24.8}, "ground_state": {"method": "r²SCAN", "program": "dft", "energy_above_hull_meV_per_atom": 18, "magnetic_order": "none"}, "notes_on_the_results": {"notes": ["Every transition is moved up by 0.30 eV, which makes the least direct gap 1.21 eV, as in HSE06. The band gap in HSE06 is 0.98 eV, and without phonons nothing is absorbed between the two.", "The transition across r²SCAN's least direct gap, at a point near k = (0.14, 0.42, −0.49), is allowed: its Kane energy 2|p|²/m is 1.70 eV, as a mean over polarisations.", "The polarisations' onsets lie close together: their spread, from where one reaches 1 per μm to where all do, is 0.05 eV.", "Up to 8 eV, the mean ε₂, smoothed, has a peak of 23 at 3.9 eV.", "Light of 589 nm lies above the direct gap, so the index there is the real part of a complex one, which we haven't tested and which can change fast with the wavelength. The mean index rises by 0.1427 from 656 to 486 nm, for an Abbe number of 26.2, which doesn't count, since the crystal absorbs at or near those wavelengths.", "Sunlight (AM1.5G) offers 49.1 mA/cm² above the band gap of 0.98 eV, of which a film 500 nm thick on a mirror, with no reflection at its front, absorbs 39.1 by direct transitions. With only the radiative loss of a perfect absorber with that gap, a film's efficiency would be 24.8%.", "The remaining notes are on the crystal's structure and ground state.", "Another structure of this formula, one built by analogy in space group Pbca, lies 8 meV per atom below the crystal.", "Without spin–orbit coupling, a narrow gap in r²SCAN of a compound of Sb, Te, Hg or Tl can be too wide as well as too narrow."]}, "run_times": {"this_property": ["HSE06 single point with band energies (12 atoms, 72 k-points, bands at 11 k-points): 51 s on 16 vCPUs (AMD EPYC).", "HSE06 single point (12 atoms, 72 k-points): 75 s on 16 vCPUs (AMD EPYC).", "r²SCAN single point with independent-particle optics, 2 runs (12 atoms, 150 k-points): 37 s (1 k-point for the optics, 38 empty bands) and 18 min (66 empty bands) on 4 vCPUs (AMD EPYC).", "Together these used 1.8 vCPU-hours."]}}